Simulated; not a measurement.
{"formula": "Ag4ZnGa3", "space_group": "Immm", "property": "plasma frequency and Fermi velocity", "method": {"name": "r²SCAN", "program": "The DFT code and BoltzTraP2 26.3.1", "known_error": "In our tests on 28 metals, its plasma frequencies missed the measured ones by 13% in the median and were mostly too high, most of all in the magnets Fe and FeSn, at 1.7 and 2.6 times the measured."}, "notes": ["BoltzTraP2 interpolated the bands from 8460 irreducible k-points. The sums over the Fermi surface are at 300 K, without spin–orbit coupling. The plasma frequency is Drude's, unscreened. All electrons are taken to have one mean free path λ, which isn't calculated. Correlations that make electrons heavier are left out."], "structure": {"cell": {"a": 2.909, "b": 5.091, "c": 18.326}, "sites": [["Ag", "4i", 0, 0, 0.1219], ["Ag", "4i", 0, 0, 0.3739], ["Zn", "2b", 0, 0.5, 0.5], ["Ga", "2d", 0.5, 0, 0.5], ["Ga", "4j", 0.5, 0, 0.2475]], "relaxed_in": "r²SCAN", "starting_structure": "a calculated one from the Alexandria database"}, "values": {"plasma_frequency_eV": 7.29, "rms_fermi_velocity_1e5_m_per_s": 11.6, "resistivity_times_mean_free_path_1e-16_ohm_m2": 11.3, "lowest_plasma_frequency_eV": 6.83, "highest_plasma_frequency_eV": 7.52, "resistivity_times_mean_free_path_along_best_axis_1e-16_ohm_m2": 10.3, "resistivity_times_mean_free_path_along_worst_axis_1e-16_ohm_m2": 13.3}, "ground_state": {"method": "r²SCAN", "program": "dft", "energy_above_hull_meV_per_atom": 90, "magnetic_order": "none"}, "notes_on_the_results": {"notes": ["The plasma frequency is 7.52 eV along b, 7.48 along a and 6.83 along c, with a root mean square of 7.29. On their own k-mesh, these sums have 0.26 states per eV and atom at the Fermi level.", "The resistivity times λ is 10.3 × 10⁻¹⁶ Ω m² along a, 10.6 along b and 13.3 along c, with a harmonic mean of 11.3.", "The remaining notes are on the crystal's structure and ground state.", "The crystal's relaxation began in space group C2/m with 8 atoms in the primitive cell, and ended within 0.03 Å of the higher symmetry of space group Immm."]}, "run_times": {"this_property": ["r²SCAN single point with band energies, 18 runs (8 atoms, 378 k-points): from 9 s (bands at 146 k-points) to 26 s (bands at 1,088 k-points) on 16 vCPUs (AMD EPYC), summing to 5.4 min.", "BoltzTraP2, band interpolation and Boltzmann transport, 3 runs (8 atoms, 6 bands): from 12 s (146 irreducible k-points) to 16 s (1,104 irreducible k-points) on 4 vCPUs (AMD EPYC), summing to 44 s.", "BoltzTraP2, band interpolation and Boltzmann transport, 2 runs (8 atoms, 6 bands): 36 s (3,263 irreducible k-points) and 3.1 min (8,460 irreducible k-points) on 32 vCPUs (Intel Xeon).", "Together these used 3.5 vCPU-hours."]}}